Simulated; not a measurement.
{"formula": "Zr3Ti4As4", "space_group": "Immm", "property": "orbital make-up of the electronic states", "method": {"name": "r²SCAN, with Löwdin's projections of the states", "program": "our DFT code", "known_error": "In our tests on 61 crystals, our DFT code and VASP agreed within 0.05 eV on a centre and 1 point on a share nine times in ten, but another choice of orbitals often changes a share by 10 to 60% of itself, and typically moves a centre by 0.1 eV, or by 0.3 for an early metal's d and 0.7 for a metal's p."}, "notes": ["Our DFT code projects the states on free atoms' orbitals, made orthogonal by Löwdin's method, and our own script averages over energy, so counts and shares are approximate.", "A shell's centre is the mean energy of the middle 80% of its filled states, over all its element's atoms, and its marks are the means around their 10% and 90% points. Its count includes its share of the bonds, so a formally empty shell has one too.", "Energies are from the Fermi level, and states are counted down to −17 eV. A shell may have gaps between its marks, so its centre is a mean and needn't be a level. Weight in a distant band can pull a mark far out, and the centre too.", "Densities of states are of both spins, and are converged to about 5%, except beside narrow peaks and in dips. Those at the Fermi level are averaged over about 0.1 eV, so beside a steep edge they take in its tail.", "The rest of the states lies in shells that aren't named, such as most elements' outer s, or in no orbital, as between the atoms. Most metals' empty p shells aren't projected on, so their neighbours' counts and shares take in part of that weight."], "structure": {"cell": {"a": 3.599, "b": 7.703, "c": 14.13}, "sites": [["Zr", "2a", 0, 0, 0], ["Zr", "4j", 0.5, 0, 0.3902], ["Ti", "8l", 0, 0.3085, 0.3275], ["As", "4h", 0, 0.2067, 0.5], ["As", "4i", 0, 0, 0.2422]], "relaxed_in": "r²SCAN", "starting_structure": "a calculated one from the Alexandria database"}, "values": {"filled_shells": {"Zr 4d": {"electrons_per_atom": 3.2, "centre_eV": -2.22, "lower_mark_eV": -6.7, "upper_mark_eV": -0.4}, "Ti 3d": {"electrons_per_atom": 3.0, "centre_eV": -1.59, "lower_mark_eV": -5.0, "upper_mark_eV": -0.3}, "As 4s": {"electrons_per_atom": 1.5, "centre_eV": -11.94, "lower_mark_eV": -12.6, "upper_mark_eV": -10.2}, "As 4p": {"electrons_per_atom": 3.8, "centre_eV": -4.09, "lower_mark_eV": -5.6, "upper_mark_eV": -2.5}}, "states_at_the_fermi_level_per_eV_per_atom": 0.54, "mean_states_per_eV_per_atom_in_ranges_from_the_fermi_level": {"−1.5 to 0 eV": 0.92, "−0.3 to 0 eV": 0.67, "0 to 0.3 eV": 0.53, "0 to 1.5 eV": 0.73}, "shares_at_the_fermi_level_percent": {"Ti 3d": 63, "Zr 4d": 24, "As 4p": 4, "As 4s": 1, "the rest": 8}, "states_at_the_fermi_level_per_eV_per_atom_of_its_element": {"Zr 4d": 0.48, "Ti 3d": 0.94, "As 4s": 0.01, "As 4p": 0.059}}, "ground_state": {"method": "r²SCAN", "program": "our DFT code", "energy_above_hull_meV_per_atom": 96, "magnetic_order": "none"}, "notes_on_the_results": {"notes": ["Within 1.5 eV of the Fermi level the density of states, per eV and atom and averaged over about 0.1 eV, is highest (1.25) at +1.45 eV. Within 1.5 eV of the Fermi level it is lowest (0.37) at +0.40 eV."]}, "run_times": {"this_property": ["Our DFT code, r²SCAN single point with density of states (11 atoms, 10×10×10 k-mesh, 19×19×19 k-mesh for the density of states): 3.0 min on 16 vCPUs (Intel Xeon)."]}}